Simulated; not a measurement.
{"formula": "Al6(BO3)5F3", "space_group": "P6_3/m", "property": "infrared spectrum", "method": {"name": "r²SCAN, from the harmonic vibrations at Γ and the Born charges", "program": "dft", "known_error": "In our tests of r²SCAN on 200 measured infrared and Raman lines of 41 crystals, half of the frequencies were within 1.6% and nine in ten within 7%, soft ones worst, but no intensity was compared with a measurement."}, "notes": ["By symmetry, the optical modes are 16Ag + 13E1g + 16E2g, seen in Raman spectra alone; 12Au + 15E1u, seen in infrared spectra alone; and 13Bg + 16Bu + 13E2u, seen in neither.", "Only a few kinds of bond are examined in naming a mode's motion, so it may also stretch others.", "The lines are at their harmonic, transverse frequencies. Stability away from Γ wasn't calculated. Intensities are areas, averaged over directions and for a mole of the formula as it's written. A relative one has the largest as 100, and is null where symmetry forbids the line. Brackets give the direction of the field that is absorbed. Only the main shares of the kinetic energy are given.", "The remaining notes are on the crystal's structure and ground state.", "The gap in r²SCAN is typically 20 to 30% too narrow, by our tests."], "caution": "Some of these results are doubtful; see the notes after them.", "values": {"infrared_active_lines": 27, "strongest_line_cm-1": 1316, "its_intensity_km_per_mol": 5601, "total_intensity_km_per_mol": 23149, "highest_polar_longitudinal_frequency_cm-1": 1446, "lines": [{"frequency_cm-1": 160, "symmetry": "E2u", "relative_intensity": null, "raman_active": false, "kinetic_energy": "O 49%, Al 35%"}, {"frequency_cm-1": 177, "symmetry": "Ag", "relative_intensity": null, "raman_active": true, "kinetic_energy": "Al 33%, F 31%, O 30%"}, {"frequency_cm-1": 191, "symmetry": "E2g", "relative_intensity": null, "raman_active": true, "kinetic_energy": "O 52%, F 30%"}, {"frequency_cm-1": 207, "symmetry": "Bu", "relative_intensity": null, "raman_active": false, "kinetic_energy": "O 63%, F 16%"}, {"frequency_cm-1": 208, "symmetry": "E1g", "relative_intensity": null, "raman_active": true, "kinetic_energy": "Al 44%, O 38%"}, {"frequency_cm-1": 208, "symmetry": "E2u", "relative_intensity": null, "raman_active": false, "kinetic_energy": "Al 46%, O 40%"}, {"frequency_cm-1": 228, "symmetry": "Au (∥ c)", "relative_intensity": 0, "raman_active": false, "kinetic_energy": "O 59%, Al 37%"}, {"frequency_cm-1": 231, "symmetry": "E2g", "relative_intensity": null, "raman_active": true, "kinetic_energy": "F 41%, O 37%"}, {"frequency_cm-1": 231, "symmetry": "E1u (⊥ c)", "relative_intensity": 0, "raman_active": false, "kinetic_energy": "O 46%, F 41%"}, {"frequency_cm-1": 232, "symmetry": "Bu", "relative_intensity": null, "raman_active": false, "kinetic_energy": "F 43%, Al 30%, O 24%"}, {"frequency_cm-1": 266, "symmetry": "Ag", "relative_intensity": null, "raman_active": true, "kinetic_energy": "O 61%, F 30%"}, {"frequency_cm-1": 268, "symmetry": "Au (∥ c)", "relative_intensity": 0, "raman_active": false, "kinetic_energy": "O 59%, Al 35%"}, {"frequency_cm-1": 270, "symmetry": "E1g", "relative_intensity": null, "raman_active": true, "kinetic_energy": "O 65%, Al 29%"}, {"frequency_cm-1": 274, "symmetry": "Bg", "relative_intensity": null, "raman_active": false, "kinetic_energy": "Al 55%, O 32%"}, {"frequency_cm-1": 282, "symmetry": "E1u (⊥ c)", "relative_intensity": 3, "raman_active": false, "kinetic_energy": "O 41%, F 35%"}, {"frequency_cm-1": 289, "symmetry": "Bg", "relative_intensity": null, "raman_active": false, "kinetic_energy": "Al 50%, O 24%, F 23%"}, {"frequency_cm-1": 289, "symmetry": "E2g", "relative_intensity": null, "raman_active": true, "kinetic_energy": "O 49%, F 27%"}, {"frequency_cm-1": 299, "symmetry": "Ag", "relative_intensity": null, "raman_active": true, "kinetic_energy": "O 42%, F 35%"}, {"frequency_cm-1": 305, "symmetry": "Bu", "relative_intensity": null, "raman_active": false, "kinetic_energy": "O 45%, F 30%"}, {"frequency_cm-1": 306, "symmetry": "E2u", "relative_intensity": null, "raman_active": false, "kinetic_energy": "Al 58%, O 35%"}, {"frequency_cm-1": 310, "symmetry": "Bg", "relative_intensity": null, "raman_active": false, "kinetic_energy": "O 59%, Al 33%"}, {"frequency_cm-1": 314, "symmetry": "Bu", "relative_intensity": null, "raman_active": false, "kinetic_energy": "O 57%, Al 22%, F 18%"}, {"frequency_cm-1": 325, "symmetry": "E1g", "relative_intensity": null, "raman_active": true, "kinetic_energy": "O 91%", "motion": "turns BO₃ groups"}, {"frequency_cm-1": 328, "symmetry": "Ag", "relative_intensity": null, "raman_active": true, "kinetic_energy": "O 63%", "motion": "shifts BO₃ groups"}, {"frequency_cm-1": 335, "symmetry": "Au (∥ c)", "relative_intensity": 0, "raman_active": false, "kinetic_energy": "O 75%"}, {"frequency_cm-1": 343, "symmetry": "E1u (⊥ c)", "relative_intensity": 8, "raman_active": false, "kinetic_energy": "O 47%, Al 24%, F 24%"}, {"frequency_cm-1": 348, "symmetry": "Bu", "relative_intensity": null, "raman_active": false, "kinetic_energy": "O 70%, B 19%", "motion": "shifts BO₃ groups"}, {"frequency_cm-1": 352, "symmetry": "E2u", "relative_intensity": null, "raman_active": false, "kinetic_energy": "O 76%"}, {"frequency_cm-1": 355, "symmetry": "Bg", "relative_intensity": null, "raman_active": false, "kinetic_energy": "O 64%, Al 29%"}, {"frequency_cm-1": 357, "symmetry": "E2g", "relative_intensity": null, "raman_active": true, "kinetic_energy": "O 60%, F 27%"}, {"frequency_cm-1": 371, "symmetry": "Ag", "relative_intensity": null, "raman_active": true, "kinetic_energy": "O 66%, F 17%, B 16%", "motion": "shifts BO₃ groups"}, {"frequency_cm-1": 372, "symmetry": "E1g", "relative_intensity": null, "raman_active": true, "kinetic_energy": "Al 51%, O 46%"}, {"frequency_cm-1": 374, "symmetry": "E1u (⊥ c)", "relative_intensity": 2, "raman_active": false, "kinetic_energy": "O 70%"}, {"frequency_cm-1": 379, "symmetry": "Bu", "relative_intensity": null, "raman_active": false, "kinetic_energy": "O 39%, F 33%, Al 19%"}, {"frequency_cm-1": 382, "symmetry": "E2g", "relative_intensity": null, "raman_active": true, "kinetic_energy": "O 55%, Al 28%"}, {"frequency_cm-1": 387, "symmetry": "E1u (⊥ c)", "relative_intensity": 0, "raman_active": false, "kinetic_energy": "O 37%, Al 34%, F 24%"}, {"frequency_cm-1": 397, "symmetry": "E1g", "relative_intensity": null, "raman_active": true, "kinetic_energy": "O 62%, Al 16%"}, {"frequency_cm-1": 402, "symmetry": "E2u", "relative_intensity": null, "raman_active": false, "kinetic_energy": "O 72%, Al 22%"}, {"frequency_cm-1": 403, "symmetry": "Bg", "relative_intensity": null, "raman_active": false, "kinetic_energy": "O 76%, B 17%", "motion": "shifts BO₃ groups"}, {"frequency_cm-1": 408, "symmetry": "E2g", "relative_intensity": null, "raman_active": true, "kinetic_energy": "O 50%, Al 35%"}, {"frequency_cm-1": 410, "symmetry": "Ag", "relative_intensity": null, "raman_active": true, "kinetic_energy": "O 53%, Al 30%"}, {"frequency_cm-1": 412, "symmetry": "E1g", "relative_intensity": null, "raman_active": true, "kinetic_energy": "Al 77%, O 16%"}, {"frequency_cm-1": 417, "symmetry": "Ag", "relative_intensity": null, "raman_active": true, "kinetic_energy": "O 47%, F 34%"}, {"frequency_cm-1": 418, "symmetry": "E2u", "relative_intensity": null, "raman_active": false, "kinetic_energy": "O 61%, Al 30%", "motion": "stretches Al–O"}, {"frequency_cm-1": 429, "symmetry": "E1u (⊥ c)", "relative_intensity": 8, "raman_active": false, "kinetic_energy": "O 49%, Al 35%"}, {"frequency_cm-1": 432, "symmetry": "Au (∥ c)", "relative_intensity": 7, "raman_active": false, "kinetic_energy": "O 41%, Al 34%, F 22%"}, {"frequency_cm-1": 453, "symmetry": "Bg", "relative_intensity": null, "raman_active": false, "kinetic_energy": "O 80%, Al 16%", "motion": "turns BO₃ groups"}, {"frequency_cm-1": 460, "symmetry": "E2g", "relative_intensity": null, "raman_active": true, "kinetic_energy": "O 40%, Al 36%, F 17%"}, {"frequency_cm-1": 461, "symmetry": "Bu", "relative_intensity": null, "raman_active": false, "kinetic_energy": "O 68%"}, {"frequency_cm-1": 462, "symmetry": "Au (∥ c)", "relative_intensity": 14, "raman_active": false, "kinetic_energy": "Al 80%, O 17%", "motion": "stretches Al–O"}, {"frequency_cm-1": 468, "symmetry": "E2u", "relative_intensity": null, "raman_active": false, "kinetic_energy": "O 49%, Al 40%", "motion": "stretches Al–O"}, {"frequency_cm-1": 481, "symmetry": "E1u (⊥ c)", "relative_intensity": 9, "raman_active": false, "kinetic_energy": "O 60%, B 16%"}, {"frequency_cm-1": 485, "symmetry": "Ag", "relative_intensity": null, "raman_active": true, "kinetic_energy": "O 61%, Al 26%", "motion": "stretches Al–O"}, {"frequency_cm-1": 490, "symmetry": "Bg", "relative_intensity": null, "raman_active": false, "kinetic_energy": "O 48%, F 25%, Al 23%", "motion": "stretches Al–O"}, {"frequency_cm-1": 490, "symmetry": "Au (∥ c)", "relative_intensity": 11, "raman_active": false, "kinetic_energy": "O 57%, Al 38%", "motion": "stretches Al–O"}, {"frequency_cm-1": 496, "symmetry": "E2g", "relative_intensity": null, "raman_active": true, "kinetic_energy": "O 58%, Al 29%", "motion": "stretches Al–O"}, {"frequency_cm-1": 505, "symmetry": "Bu", "relative_intensity": null, "raman_active": false, "kinetic_energy": "O 48%, Al 46%", "motion": "stretches Al–O"}, {"frequency_cm-1": 505, "symmetry": "E1u (⊥ c)", "relative_intensity": 87, "raman_active": false, "kinetic_energy": "Al 48%, O 40%", "motion": "stretches Al–O"}, {"frequency_cm-1": 509, "symmetry": "E1g", "relative_intensity": null, "raman_active": true, "kinetic_energy": "O 60%, Al 35%", "motion": "stretches Al–O"}, {"frequency_cm-1": 513, "symmetry": "Ag", "relative_intensity": null, "raman_active": true, "kinetic_energy": "Al 87%", "motion": "stretches Al–O"}, {"frequency_cm-1": 514, "symmetry": "E2g", "relative_intensity": null, "raman_active": true, "kinetic_energy": "Al 53%, O 38%", "motion": "stretches Al–O"}, {"frequency_cm-1": 521, "symmetry": "E2u", "relative_intensity": null, "raman_active": false, "kinetic_energy": "O 55%, F 30%", "motion": "stretches Al–O"}, {"frequency_cm-1": 537, "symmetry": "E1g", "relative_intensity": null, "raman_active": true, "kinetic_energy": "O 58%, F 37%"}, {"frequency_cm-1": 543, "symmetry": "Bu", "relative_intensity": null, "raman_active": false, "kinetic_energy": "Al 63%, O 20%", "motion": "stretches Al–O"}, {"frequency_cm-1": 553, "symmetry": "Bg", "relative_intensity": null, "raman_active": false, "kinetic_energy": "Al 49%, O 37%", "motion": "stretches Al–O"}, {"frequency_cm-1": 579, "symmetry": "Au (∥ c)", "relative_intensity": 18, "raman_active": false, "kinetic_energy": "F 52%, Al 19%, O 18%", "motion": "stretches Al–F"}, {"frequency_cm-1": 583, "symmetry": "E2g", "relative_intensity": null, "raman_active": true, "kinetic_energy": "Al 52%, F 29%, O 16%", "motion": "stretches Al–F"}, {"frequency_cm-1": 585, "symmetry": "Bu", "relative_intensity": null, "raman_active": false, "kinetic_energy": "Al 39%, F 32%, O 18%", "motion": "stretches Al–F"}, {"frequency_cm-1": 596, "symmetry": "E1g", "relative_intensity": null, "raman_active": true, "kinetic_energy": "O 37%, Al 35%, F 25%", "motion": "stretches Al–O and Al–F"}, {"frequency_cm-1": 606, "symmetry": "E1u (⊥ c)", "relative_intensity": 0, "raman_active": false, "kinetic_energy": "Al 47%, O 31%"}, {"frequency_cm-1": 607, "symmetry": "Au (∥ c)", "relative_intensity": 10, "raman_active": false, "kinetic_energy": "O 79%, Al 18%", "motion": "turns BO₃ groups"}, {"frequency_cm-1": 609, "symmetry": "E2u", "relative_intensity": null, "raman_active": false, "kinetic_energy": "O 37%, Al 30%, F 30%", "motion": "stretches Al–O and Al–F"}, {"frequency_cm-1": 610, "symmetry": "Ag", "relative_intensity": null, "raman_active": true, "kinetic_energy": "Al 60%, F 23%", "motion": "stretches Al–F"}, {"frequency_cm-1": 619, "symmetry": "Bg", "relative_intensity": null, "raman_active": false, "kinetic_energy": "O 37%, F 32%, Al 27%", "motion": "stretches Al–O and Al–F"}, {"frequency_cm-1": 664, "symmetry": "E2g", "relative_intensity": null, "raman_active": true, "kinetic_energy": "B 58%, O 36%", "motion": "bends BO₃ groups"}, {"frequency_cm-1": 675, "symmetry": "Bg", "relative_intensity": null, "raman_active": false, "kinetic_energy": "O 86%", "motion": "bends BO₃ groups"}, {"frequency_cm-1": 678, "symmetry": "E1u (⊥ c)", "relative_intensity": 7, "raman_active": false, "kinetic_energy": "B 49%, O 31%, Al 15%", "motion": "bends BO₃ groups"}, {"frequency_cm-1": 683, "symmetry": "E2u", "relative_intensity": null, "raman_active": false, "kinetic_energy": "O 90%", "motion": "bends BO₃ groups"}, {"frequency_cm-1": 694, "symmetry": "Bu", "relative_intensity": null, "raman_active": false, "kinetic_energy": "B 63%, O 28%", "motion": "bends BO₃ groups"}, {"frequency_cm-1": 698, "symmetry": "E1g", "relative_intensity": null, "raman_active": true, "kinetic_energy": "O 88%", "motion": "bends BO₃ groups"}, {"frequency_cm-1": 705, "symmetry": "Ag", "relative_intensity": null, "raman_active": true, "kinetic_energy": "O 66%, B 27%", "motion": "bends BO₃ groups"}, {"frequency_cm-1": 705, "symmetry": "Bg", "relative_intensity": null, "raman_active": false, "kinetic_energy": "B 65%, O 32%", "motion": "bends BO₃ groups"}, {"frequency_cm-1": 706, "symmetry": "Au (∥ c)", "relative_intensity": 1, "raman_active": false, "kinetic_energy": "O 72%, B 27%", "motion": "bends BO₃ groups"}, {"frequency_cm-1": 708, "symmetry": "Au (∥ c)", "relative_intensity": 8, "raman_active": false, "kinetic_energy": "O 55%, B 42%", "motion": "bends BO₃ groups"}, {"frequency_cm-1": 724, "symmetry": "E1u (⊥ c)", "relative_intensity": 14, "raman_active": false, "kinetic_energy": "O 75%", "motion": "bends BO₃ groups"}, {"frequency_cm-1": 725, "symmetry": "E2u", "relative_intensity": null, "raman_active": false, "kinetic_energy": "O 86%", "motion": "bends BO₃ groups"}, {"frequency_cm-1": 738, "symmetry": "E2g", "relative_intensity": null, "raman_active": true, "kinetic_energy": "O 84%", "motion": "bends BO₃ groups"}, {"frequency_cm-1": 741, "symmetry": "Ag", "relative_intensity": null, "raman_active": true, "kinetic_energy": "B 69%, O 29%", "motion": "bends BO₃ groups"}, {"frequency_cm-1": 743, "symmetry": "E1g", "relative_intensity": null, "raman_active": true, "kinetic_energy": "O 87%", "motion": "bends BO₃ groups"}, {"frequency_cm-1": 761, "symmetry": "Bu", "relative_intensity": null, "raman_active": false, "kinetic_energy": "B 57%, O 40%", "motion": "bends BO₃ groups"}, {"frequency_cm-1": 761, "symmetry": "E2g", "relative_intensity": null, "raman_active": true, "kinetic_energy": "O 71%, B 20%", "motion": "bends BO₃ groups"}, {"frequency_cm-1": 768, "symmetry": "E1u (⊥ c)", "relative_intensity": 4, "raman_active": false, "kinetic_energy": "O 78%", "motion": "bends BO₃ groups"}, {"frequency_cm-1": 785, "symmetry": "Ag", "relative_intensity": null, "raman_active": true, "kinetic_energy": "O 52%, B 38%", "motion": "bends BO₃ groups"}, {"frequency_cm-1": 819, "symmetry": "Bu", "relative_intensity": null, "raman_active": false, "kinetic_energy": "O 62%, Al 21%, B 17%", "motion": "bends BO₃ groups"}, {"frequency_cm-1": 964, "symmetry": "Ag", "relative_intensity": null, "raman_active": true, "kinetic_energy": "O 96%", "motion": "stretches B–O symmetrically"}, {"frequency_cm-1": 965, "symmetry": "E1u (⊥ c)", "relative_intensity": 1, "raman_active": false, "kinetic_energy": "O 97%", "motion": "stretches B–O symmetrically"}, {"frequency_cm-1": 972, "symmetry": "E2g", "relative_intensity": null, "raman_active": true, "kinetic_energy": "O 97%", "motion": "stretches B–O symmetrically"}, {"frequency_cm-1": 984, "symmetry": "Bu", "relative_intensity": null, "raman_active": false, "kinetic_energy": "O 94%", "motion": "stretches B–O symmetrically"}, {"frequency_cm-1": 1007, "symmetry": "Au (∥ c)", "relative_intensity": 0, "raman_active": false, "kinetic_energy": "O 97%", "motion": "stretches B–O symmetrically"}, {"frequency_cm-1": 1021, "symmetry": "Bu", "relative_intensity": null, "raman_active": false, "kinetic_energy": "O 95%", "motion": "stretches B–O symmetrically"}, {"frequency_cm-1": 1062, "symmetry": "Bg", "relative_intensity": null, "raman_active": false, "kinetic_energy": "O 99%", "motion": "stretches B–O symmetrically"}, {"frequency_cm-1": 1066, "symmetry": "Ag", "relative_intensity": null, "raman_active": true, "kinetic_energy": "O 99%", "motion": "stretches B–O symmetrically"}, {"frequency_cm-1": 1229, "symmetry": "Au (∥ c)", "relative_intensity": 63, "raman_active": false, "kinetic_energy": "B 76%, O 24%", "motion": "stretches B–O antisymmetrically"}, {"frequency_cm-1": 1237, "symmetry": "E1g", "relative_intensity": null, "raman_active": true, "kinetic_energy": "B 75%, O 25%", "motion": "stretches B–O antisymmetrically"}, {"frequency_cm-1": 1256, "symmetry": "Ag", "relative_intensity": null, "raman_active": true, "kinetic_energy": "B 72%, O 28%", "motion": "stretches B–O antisymmetrically"}, {"frequency_cm-1": 1282, "symmetry": "E2u", "relative_intensity": null, "raman_active": false, "kinetic_energy": "B 74%, O 26%", "motion": "stretches B–O antisymmetrically"}, {"frequency_cm-1": 1292, "symmetry": "Bu", "relative_intensity": null, "raman_active": false, "kinetic_energy": "B 70%, O 28%", "motion": "stretches B–O antisymmetrically"}, {"frequency_cm-1": 1308, "symmetry": "E2g", "relative_intensity": null, "raman_active": true, "kinetic_energy": "B 72%, O 27%", "motion": "stretches B–O antisymmetrically"}, {"frequency_cm-1": 1316, "symmetry": "E1u (⊥ c)", "relative_intensity": 100, "raman_active": false, "kinetic_energy": "B 71%, O 28%", "motion": "stretches B–O antisymmetrically"}, {"frequency_cm-1": 1337, "symmetry": "E2u", "relative_intensity": null, "raman_active": false, "kinetic_energy": "B 75%, O 24%", "motion": "stretches B–O antisymmetrically"}, {"frequency_cm-1": 1351, "symmetry": "Bg", "relative_intensity": null, "raman_active": false, "kinetic_energy": "B 73%, O 26%", "motion": "stretches B–O antisymmetrically"}, {"frequency_cm-1": 1354, "symmetry": "E1u (⊥ c)", "relative_intensity": 35, "raman_active": false, "kinetic_energy": "B 76%, O 23%", "motion": "stretches B–O antisymmetrically"}, {"frequency_cm-1": 1411, "symmetry": "E1g", "relative_intensity": null, "raman_active": true, "kinetic_energy": "B 68%, O 31%", "motion": "stretches B–O antisymmetrically"}, {"frequency_cm-1": 1452, "symmetry": "E2g", "relative_intensity": null, "raman_active": true, "kinetic_energy": "B 68%, O 31%", "motion": "stretches B–O antisymmetrically"}]}, "structure": {"cell": {"a": 8.558, "c": 8.172}, "sites": [["Al", "12i", 0.0152, 0.3525, 0.0753], ["B", "4f", "1/3", "2/3", 0.5543], ["B", "6h", 0.2335, 0.231, 0.25], ["O", "6h", 0.3029, 0.1167, 0.25], ["O", "12i", 0.0884, 0.8035, 0.1017], ["O", "12i", 0.1501, 0.561, 0.5545], ["F", "6h", 0.1128, 0.5001, 0.25]], "relaxed_in": "r²SCAN", "starting_structure": "a measured one from the Crystallography Open Database"}, "ground_state": {"method": "r²SCAN", "program": "dft", "energy_above_hull_meV_per_atom": 0, "magnetic_order": "none"}, "notes_on_the_results": {"notes": ["The second strongest line, at 505 cm⁻¹, is 87% as strong as the strongest, so a small error could make them change places.", "The Born charges, as means over directions and each element's atoms, are 3.06 for Al, 2.17 for B, −1.73 for O and −1.10 for F. A line's dipole needn't follow from the mean Born charges, since their principal values run from 0.92 to 2.81 for B and from −2.48 to −1.01 for O."]}, "run_times": {"this_property": ["r²SCAN DFPT Γ-point phonons, permittivity and Born charges with their ground state (58 atoms, 3×3×3 k-mesh, further k-points of its own for the field's response): 2.7 min on 16 vCPUs (AMD EPYC)."]}}